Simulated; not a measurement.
{"formula": "Y2CoIn8", "space_group": "P4/mmm", "property": "vacancy", "of": {"defect": "Y vacancy", "charge": 0}, "method": {"name": "r²SCAN supercell, relaxed in a fixed cell", "program": "dft", "known_error": "In 25 pure metals the vacancy's energy was 0.3 eV from the measured one on average and up to 1.1 eV off; no alloy or metallic compound was checked, and of magnetic compounds only two oxides, whose O vacancies were 0.3 and 0.9 eV too high."}, "notes": ["It is in an antiferromagnetic supercell of 66 atoms that repeats every 10.2 Å.", "In the compound the chemical potential of Y is at most its element's, and wherever it is lower, the vacancy costs less by as much."], "caution": "The crystal's structure or ground state is in some doubt; see the notes after the results.", "values": {"formation_energy_with_its_atom_put_in_its_element_eV": 2.24, "the_same_with_no_atom_moved_eV": 2.6, "element_as": "hcp Y (space group P6_3/mmc, ferromagnetic in r²SCAN, unlike the real metal; the moments lower that metal by about 40 meV per Y atom)", "change_of_net_moment_muB": 0.2}, "structure": {"cell": {"a": 4.566, "c": 12.095}, "sites": [["Y", "2g", 0, 0, 0.3067], ["Co", "1a", 0, 0, 0], ["In", "2e", 0, 0.5, 0.5], ["In", "2h", 0.5, 0.5, 0.3061], ["In", "4i", 0, 0.5, 0.1184]], "relaxed_in": "r²SCAN", "starting_structure": "a calculated one from the Materials Project"}, "ground_state": {"method": "r²SCAN", "program": "dft", "energy_above_hull_meV_per_atom": 0, "magnetic_order": "antiferromagnetic", "kind_of_order_is_decided_in_this_method": false}, "notes_on_the_results": {"notes": ["Relaxing moves the nearest atoms: 12 In by 0.11 Å inwards on average; 1 Co by 0.06 Å outwards.", "A learned potential (PET-OMat) gave DFT its first guess, and found no other low minimum by pushing the atoms around this vacancy.", "The remaining notes are on the crystal's structure and ground state.", "The magnetic order is undecided, since the lowest states are too close to rank with confidence. Only some starts reach its moments, and DFT often gives such a metal moments that the real one lacks, so this one's may not be real."]}, "run_times": {"this_property": ["The learned potential PET-OMat, relaxations of a supercell with a vacancy (65 atoms, 1 defect position): 56 s on 16 vCPUs (AMD EPYC).", "r²SCAN relaxation in a fixed cell, 3 runs (12 k-points, spin-polarised, 4 steps): from 3.9 min to 5.2 min (both of those: 66 atoms) on 16 vCPUs (AMD EPYC), summing to 14 min.", "r²SCAN single point, 5 runs (spin-polarised): from 45 s (22 atoms, 36 k-points) to 5.1 min (65 atoms, 12 k-points) on 16 vCPUs (AMD EPYC), summing to 12 min.", "r²SCAN single point (65 atoms, 100 k-points, spin-polarised): 25 min on 32 vCPUs (AMD EPYC).", "Together these used 20 vCPU-hours.", "Its runs, timed or not, include those on the perfect crystal, but not any shared ones behind its element's energy."]}}